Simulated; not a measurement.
{"formula": "Ba3Lu4O9", "space_group": "R3", "property": "core-level binding energy in X-ray photoemission", "of": {"line": "Lu 4d5/2"}, "method": {"name": "HSE06 without the valence electrons' spin–orbit coupling, with a core electron taken out of one atom in a supercell of 64 atoms, and the valence electrons relaxed (ΔSCF)", "program": "dft", "known_error": "In our tests without moments, this calculation in HSE06 put 15 measured lines of elements past Ti too low by 0.4 to 2.8 eV, so only differences between one element's crystals should be set against measurements."}, "notes": ["The hole leaves the supercell charged. The DFT code adds 0.51 eV for its periodic images, with the electrons' permittivity of 4.0 to 4.1 that it gives in r²SCAN.", "Counted from the valence band's top, an energy tells as much of that top as of the atom's charge, and a spectrum that is counted from the Fermi level would lie higher.", "The sites of Lu are numbered as the structure lists them, and a value without a site is the mean over its atoms.", "The energies are the calculation's own, with no measured line to set their scale. In the supercell, the DFT code's search for a lower state of the electrons was off. Satellites, vibrations and surfaces are left out.", "The remaining notes are on the crystal's structure and ground state.", "The gap in r²SCAN is typically 20 to 30% too narrow, by our tests."], "structure": {"cell": {"a": 5.999, "c": 24.866}, "sites": [["Ba", "3a", 0, 0, 0], ["Ba", "3a", 0, 0, 0.1617], ["Ba", "3a", 0, 0, 0.5829], ["Lu", "3a", 0, 0, 0.2987], ["Lu", "3a", 0, 0, 0.4233], ["Lu", "3a", 0, 0, 0.7373], ["Lu", "3a", 0, 0, 0.8623], ["O", "9b", 0.0009, 0.5412, 0.5808], ["O", "9b", 0.0137, 0.443, 0.0247], ["O", "9b", 0.1134, 0.7646, 0.4683]], "relaxed_in": "r²SCAN", "starting_structure": "a calculated one from the Materials Project"}, "values": {"binding_energy_from_the_valence_band_top_eV": 187.47, "binding_energy_from_the_valence_band_top_by_site_eV": {"Lu1": 187.29, "Lu2": 187.63, "Lu3": 187.57, "Lu4": 187.39}, "counted_from": "the valence band's top"}, "ground_state": {"method": "r²SCAN", "program": "dft", "energy_above_hull_meV_per_atom": 0, "magnetic_order": "none"}, "notes_on_the_results": {"notes": ["The same calculation in plain r²SCAN gives a mean of 189.02 eV. Part of that difference is the core's own, and alike in all of the element's crystals."]}, "run_times": {"this_property": ["HSE06 single point (16 atoms, 16 k-points): 19 s on 16 vCPUs (AMD EPYC).", "r²SCAN DFPT permittivity and Born charges with their ground state (16 atoms, 49 k-points, 49-point k-mesh for the density and further k-points of its own for the field's response): 20 s on 16 vCPUs (AMD EPYC).", "pydefect, image-charge correction: 2 s on 4 vCPUs (Intel Xeon).", "HSE06 ΔSCF core-level binding energy from a ground state and a spin-polarised core-hole run, 4 runs (64 atoms, 4 k-points): 12 to 25 min each on 16 vCPUs (AMD EPYC), summing to 74 min.", "r²SCAN single point (16 atoms, 16 k-points): 5 s on 4 vCPUs (AMD EPYC).", "r²SCAN ΔSCF core-level binding energy from a ground state and a spin-polarised core-hole run, 4 runs (64 atoms, 4 k-points): 33 to 54 s each on 16 vCPUs (AMD EPYC), summing to 3.2 min.", "Together these used 21 vCPU-hours."]}}